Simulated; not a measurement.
{"formula": "RaEu2F8", "space_group": "C2/m", "property": "orbital make-up of the electronic states", "method": {"name": "r²SCAN, with Löwdin's projections of the states", "program": "our DFT code", "known_error": "In our tests on 61 crystals, our DFT code and VASP agreed within 0.05 eV on a centre and 1 point on a share nine times in ten, but another choice of orbitals often changes a share by 10 to 60% of itself, and typically moves a centre by 0.1 eV, or by 0.3 for an early metal's d and 0.7 for a metal's p."}, "notes": ["Our DFT code projects the states on free atoms' orbitals, made orthogonal by Löwdin's method, and our own script averages over energy, so counts and shares are approximate.", "A shell's centre is the mean energy of the middle 80% of its filled states, over all its element's atoms, and its marks are the means around their 10% and 90% points. Its count includes its share of the bonds, so a formally empty shell has one too.", "What a shell has below the lowest energy that is counted, as in the 2s bands of N, O and F, is left out, so its count can be short.", "Energies are from the valence-band top, and states are counted down to −12 eV. A shell may have gaps between its marks, so its centre is a mean and needn't be a level. Weight in a distant band can pull a mark far out, and the centre too.", "The shares of the highest filled and the lowest empty state are means over any states that are degenerate with them. Those within 0.3 eV can differ, since a flatter band nearby can outweigh that state.", "The rest of the states lies in shells that aren't named, such as most elements' outer s, or in no orbital, as between the atoms. Most metals' empty p shells aren't projected on, so their neighbours' counts and shares take in part of that weight.", "The empty d shell of Ra is projected on for the shares, and not for the counts.", "The d shells of Ra and Eu are wide enough to take in part of the neighbours' states, so their weight in the filled states can be too high.", "These states are calculated without spin–orbit coupling, which would split Eu 4f.", "The remaining notes are on the crystal's structure and ground state.", "Nearly all the compounds of Ra from which the hull is built are copies of like elements' compounds, so a missing competing phase is likelier than usual.", "r²SCAN puts Eu's filled 4f levels too high, which narrows the gap of a compound of divalent Eu or closes it, and its volume can be 5% too small. It also binds trivalent Eu too weakly, by about 0.6 eV for each Eu atom beyond its usual error, in our test against measurement.", "Beside the open 4f shell of trivalent Ce, Eu or Yb, the gap in r²SCAN usually opens at the 4f levels, and was 4 to 8 times too narrow in our tests on five oxides.", "r²SCAN can choose the wrong magnetic order, or give one to a crystal that really has none."], "caution": "The crystal's structure or ground state is in some doubt; see the notes after the results.", "structure": {"cell": {"a": 7.136, "b": 10.8, "c": 4.38, "beta": 99.27}, "sites": [["Ra", "2a", 0, 0, 0], ["Eu", "4h", 0, 0.3247, 0.5], ["F", "4g", 0, 0.261, 0], ["F", "4i", 0.3901, 0, 0.2265], ["F", "8j", 0.1864, 0.141, 0.5636]], "relaxed_in": "r²SCAN", "starting_structure": "a guess, made by putting other elements into another crystal's structure, with its cell estimated from like compounds, by learned potentials and a fit to DFT's volumes"}, "values": {"filled_shells": {"Eu 5d": {"electrons_per_atom": 0.9, "centre_eV": -3.32, "lower_mark_eV": -4.2, "upper_mark_eV": -2.4}, "Eu 4f": {"electrons_per_atom": 6.1, "centre_eV": -0.54, "lower_mark_eV": -1.7, "upper_mark_eV": 0.0}, "F 2p": {"electrons_per_atom": 5.6, "centre_eV": -2.5, "lower_mark_eV": -3.6, "upper_mark_eV": -1.6}}, "shares_within_0.3_eV_of_the_valence_band_top_percent": {"Eu 4f": 92, "F 2p": 7, "the rest": 1}, "shares_within_0.3_eV_of_the_conduction_band_bottom_percent": {"Eu 4f": 92, "F 2p": 7, "the rest": 1}, "shares_of_the_highest_filled_state_percent": {"Eu 4f": 88, "F 2p": 11, "the rest": 1}, "shares_of_the_lowest_empty_state_percent": {"Eu 4f": 93, "F 2p": 6, "Eu 5d": 1, "the rest": 1}}, "ground_state": {"method": "r²SCAN", "program": "our DFT code", "energy_above_hull_meV_per_atom": 0, "magnetic_order": "antiferromagnetic", "kind_of_order_is_decided_in_this_method": false}, "notes_on_the_results": {"notes": ["The remaining notes are on the crystal's structure and ground state.", "Its Eu has a moment of about 6 μB, which marks it as trivalent, or nearly so. The real trivalent ion has no moment in its ground state, since its orbital moment, which is left out here, cancels its spin. r²SCAN also puts its one empty majority-spin 4f level at or just above the Fermi level, which closes any real gap or makes it far too narrow.", "The magnetic order is undecided, since the lowest states are too close to rank with confidence.", "The gap depends on the order: in r²SCAN and on the same k-points, another state, with a net moment of 12.0 μB per formula unit, has a gap that is 0.07 eV narrower."]}, "run_times": {"this_property": ["Our DFT code, r²SCAN single point with density of states, 2 runs (11 atoms, 175 k-points, 1,300-point k-mesh for the density of states, spin-polarised): 2.9 to 3.1 min each on 16 vCPUs (Intel Xeon).", "Of these, the runs added for the analysis of the shells (methods run: r²SCAN) used 50 vCPU-minutes.", "Of these, the runs added for the analysis of the band edges (methods run: r²SCAN) used 46 vCPU-minutes.", "A calculation may also rest on runs that weren't added for it."]}}